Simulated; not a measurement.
{"formula": "Ni3RhZn", "space_group": "P2_1/m", "property": "magnetocrystalline anisotropy and orbital moments", "method": {"name": "r²SCAN with spin–orbit coupling, in the projected form, by second variation, summed by tetrahedra, without the spins' canting", "program": "dft", "known_error": "On 20 ferromagnetic metals in our tests, given their measured structures and orders, it had the measured easy direction for 16 and the anisotropy constant within a factor of two for 10, but another order can reverse its sign. r²SCAN has no unique form for spins that can tilt. On 60 random magnets with small cells, in the DFT code but with smearing, older PAW data and coarser k-meshes, the spin–orbit part in its multicollinear form, which we trust less, differed from the projected form's by a median of 21%, and had the other sign for 6."}, "notes": ["The anisotropy field is 2K/M, the magnetic hardness is √(K/μ₀M²), and the bound on the energy product is for a coercivity as large as that field.", "The anisotropy is for 0 K, and includes the dipolar energy. We haven't tested the orbital moments against measurements.", "An element's sites are numbered as they come in the structure.", "The remaining notes are on the crystal's structure and ground state.", "r²SCAN can give a metal moments that are too large, or that the real one lacks, and can choose the wrong order."], "structure": {"cell": {"a": 4.422, "b": 4.176, "c": 6.711, "beta": 109}, "sites": [["Ni", "2e", 0.0373, 0.25, 0.4017], ["Ni", "2e", 0.6398, 0.25, 0.5936], ["Ni", "2e", 0.8393, 0.25, 0.0024], ["Rh", "2e", 0.2336, 0.25, 0.7958], ["Zn", "2e", 0.4267, 0.25, 0.2048]], "relaxed_in": "r²SCAN", "starting_structure": "a calculated one from the Alexandria database"}, "values": {"anisotropy_constant_MJ_per_m3": 0.3, "anisotropy_energy_meV_per_magnetic_atom": 0.027, "easy_axis": "[1 0 −0.21]", "hard_axis": "[0.89 0 1]", "direction_is_clear_of_the_k_point_error": true, "anisotropy_field_T": 1.6, "magnetic_hardness_parameter": 1.33, "bound_on_the_energy_product_kJ_per_m3": 42, "spin_magnetisation_T": 0.46, "orbital_moments_μB": {"spins along [1 0 −0.21]": {"Ni1": 0.051, "Ni2": 0.047, "Ni3": 0.046, "Rh": 0.048}, "spins along b": {"Ni1": 0.049, "Ni2": 0.04, "Ni3": 0.046, "Rh": 0.036}}}, "ground_state": {"method": "r²SCAN", "program": "dft", "energy_above_hull_meV_per_atom": 95, "magnetic_order": "ferromagnetic"}, "notes_on_the_results": {"notes": ["Spin–orbit coupling is added to the collinear state by second variation. In r²SCAN the spin moments within atomic spheres are Ni1 0.73, Ni2 0.60, Ni3 0.67, Rh 0.56, Zn −0.03 μB. The magnetic atoms are taken to be those of Ni1, Ni2, Ni3 and Rh.", "The easiest direction is [1 0 −0.21]. Spins along b cost 0.0272 meV per magnetic atom more, and along [0.89 0 1], the hardest, 0.0567. The barrier between the first two is K = 0.297 MJ/m³, to within about 0.049 from the k-points and how they are summed.", "In meV per magnetic atom, the energy along b less that along [1 0 −0.21] is made of +0.0269 from spin–orbit coupling in second variation with smearing, +0.0006 from removing the smearing and −0.0003 from the dipolar fields between the atoms (without a sample's shape). Half the change in each element's spin–orbit energy is Ni +0.0474, Rh −0.0212, Zn −0.0006. That splits what two elements cause together equally between them, and would add up to the first part if second order were exact.", "Orbital moments are means over a site's atoms, projected on orthogonalised (Löwdin) atomic orbitals, in second variation, and positive where parallel to the atom's spin.", "The dipolar part is summed over the spin density of the run without spin–orbit coupling. It leaves out each atom's field on itself, taking an atom to be all the points that lie nearest to it.", "In its projected form, r²SCAN sees the spin density only along the direction that is being tested, so a tilt of the spins away from that direction has no exchange field. Symmetry lets the spins cant when they lie along some of these directions. The projected form leaves out the energy of that canting, which can exceed the whole anisotropy, and reverse its sign.", "The finest k-mesh has 2,592 points. The directions' energies are summed on it by tetrahedra, which have no smearing but converge more slowly with the k-mesh. The density, the spin and orbital moments and the elements' shares have a Gaussian smearing of 0.1 eV. The PAW data and the cutoff, of 528 eV, are the defaults of the DFT code."]}, "run_times": {"this_property": ["r²SCAN single point (10 atoms, 324 k-points, spin-polarised): 26 s on 8 vCPUs (Intel Xeon).", "NumPy and SciPy, dipolar sum over the spin density: 4 s on 8 vCPUs (Intel Xeon).", "r²SCAN single point with force-theorem magnetic anisotropy, continued from the converged state (10 atoms, 324 k-points, 2,592-point k-mesh for the non-self-consistent bands, spin-polarised): 5.1 min on 8 vCPUs (Intel Xeon).", "Together these used 45 vCPU-minutes."]}}